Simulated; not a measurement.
{"formula": "NiPt", "space_group": "P-6m2", "property": "band gap", "method": {"name": "HSE06, without phonons or spin–orbit coupling", "program": "dft", "known_error": "In our tests HSE06 closed several narrow gaps, of up to 0.3 eV, and an optical one of 0.75 eV. A zero can also be false where the real crystal has a lower symmetry."}, "notes": ["The remaining notes are on the crystal's structure and ground state.", "r²SCAN can give a metal moments that are too large, or that the real one lacks, and can choose the wrong order."], "caution": "The crystal's structure or ground state is in some doubt; see the notes after the results.", "structure": {"cell": {"a": 2.72, "c": 4.159}, "sites": [["Ni", "1a", 0, 0, 0], ["Pt", "1d", "1/3", "2/3", 0.5]], "relaxed_in": "r²SCAN", "starting_structure": "a calculated one from the Open Quantum Materials Database"}, "values": {"band_gap_eV": 0.0}, "measured": ["Measured on Pt0.5Ni0.5 (alloy, disordered fcc, Fm-3m): band gap 0 eV (a metal, no gap)."], "ground_state": {"method": "r²SCAN", "program": "dft", "energy_above_hull_meV_per_atom": 103, "band_gap_eV": 0.0, "band_gap_with_spin_orbit_eV": 0.0, "magnetic_order": "ferromagnetic"}, "notes_on_the_results": {"notes": ["Neither spin has a gap at the Fermi level in HSE06.", "The remaining notes are on the crystal's structure and ground state.", "The crystal lies 103 meV per atom above another structure of this formula, one from the Materials Project in space group P4/mmm."]}, "run_times": {"this_property": ["HSE06 single point with band energies (2 atoms, 700 k-points, bands at 9 k-points, spin-polarised): 2.4 min on 16 vCPUs (AMD EPYC).", "HSE06 single point (2 atoms, 700 k-points, spin-polarised): 24 s on 16 vCPUs (AMD EPYC).", "Together these used 45 vCPU-minutes."]}}